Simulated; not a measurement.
{"formula": "Sc6Ni5Ag", "space_group": "Cmmm", "property": "optical response and colour of a metal", "method": {"name": "r²SCAN", "program": "dft", "known_error": "In our tests on 21 metals, its reflectance near 633 nm missed the measured one by 4 percentage points in the median, but by 19 to 28 in copper, TiN and AuAl₂, and in an earlier test by 38 in VN."}, "notes": ["The spectrum is that of independent particles, without local fields or spin–orbit coupling. The free electrons' damping isn't calculated, but taken as 0.1 eV. The transitions between bands are smeared by 0.1 eV, and their lifetimes, which would smooth peaks and dips, are left out.", "A reflectance is a flat surface's at normal incidence, and the colour is that of its mirror reflection in daylight. They and ε are means over polarisations. The film is free-standing and has that mean ε, and the sunlight is AM1.5G. The sphere is far smaller than the wavelength, and a value for a range is a mean over photon energy. The dip is the lowest clear local minimum from 390 to 750 nm, and its place is only rough.", "The lowest plasmon is taken as the first energy at which ε₁ rises through zero with an ε₂ under 2, or under 5 if that zero is sharp. The strongest peak of energy loss can lie far higher. Over 8 eV ε₁ often grazes zero, so the plasmon can be many eV wide, and another zero could have counted. Its energy hasn't been tested against measurement."], "structure": {"cell": {"a": 4.517, "b": 13.529, "c": 6.404}, "sites": [["Sc", "4k", 0, 0, 0.2379], ["Sc", "8n", 0, 0.3281, 0.2444], ["Ni", "2b", 0.5, 0, 0], ["Ni", "4i", 0, 0.1639, 0], ["Ni", "4j", 0, 0.1679, 0.5], ["Ag", "2c", 0.5, 0, 0.5]], "relaxed_in": "r²SCAN", "starting_structure": "a calculated one from the Alexandria database"}, "values": {"unscreened_plasma_energy_of_free_electrons_eV": 5.72, "least_unscreened_plasma_energy_over_polarisations_eV": 5.67, "polarisation_of_plasmon_and_onset": "none, as they are those of the mean ε", "lowest_plasmon_eV": 12.92, "interband_onset_eV": null, "reflectance_percent": {"450 nm": 38, "550 nm": 34, "633 nm": 38, "650 nm": 40}, "permittivity_at_633_nm": {"ε1": -0.33, "ε2": 7.1}, "dip_in_reflectance": {"wavelength_nm": 550, "reflectance_percent": 34}, "interband_ε2": {"0.5 eV": 16, "0.75 eV": 13, "1 eV": 13, "1.25 eV": 7.8, "1.5 eV": 5.8, "2 eV": 6.8, "3 eV": 11, "5 eV": 8.9}, "plasmonic_quality_−ε1/ε2_at_633_nm": 0.05, "colour_CIELAB": {"L*": 66, "a*": 4, "b*": -4, "C*": 5}, "sunlight_absorbed_by_an_opaque_piece_percent": 41, "daylight_through_a_10_nm_film_percent": 47, "width_of_hyperbolic_range_eV": 0.0, "absorption_of_a_small_sphere_in_water_um2_per_um3": {"400 to 700 nm": 21, "700 to 1350 nm": 10}, "mean_interband_ε2_from_800_to_2500_nm": 11}, "ground_state": {"method": "r²SCAN", "program": "dft", "energy_above_hull_meV_per_atom": 25, "magnetic_order": "none"}, "notes_on_the_results": {"notes": ["The free electrons' plasma energy is 5.72 eV (5.7 along a, 5.7 along b and 5.8 along c). The mean ε₁ first rises through zero at 1.99 eV, but with an ε₂ of 7.2 that is too damped to count as a plasmon. The lowest zero that is sharp, or has little loss, is the plasmon at 12.92 eV.", "Up to 8 eV, the mean ε₂ of the transitions between bands has local peaks of 13 at 3.7 eV and 6.4 at 6.9 eV. It is already over 1 at 0.3 eV, the lowest energy that is looked at, so no onset is given. A clear window, in which it stays under 1 just above the plasmon, is looked for only where the plasmon lies under 5 eV.", "Between 0.5 and 5 eV, a small sphere of it in water absorbs with its most prominent peak at 1.75 eV, where its cross-section for each volume is 29 μm² per μm³ and ε is −3.7 + 6.3i for the polarisation that absorbs most. By 5 eV that cross-section has risen further, to 60. The sphere's plasmon needs ε₁ near −3.5 and a small ε₂.", "From 4.20 eV to 4.35 eV, ε₁ is negative for one polarisation and positive for another, and that is the widest of several such stretches. But to count as hyperbolic it has to be larger in size than ε₂ in both, and no such range is 0.05 eV wide. Within that stretch it comes nearest at 4.28 eV, where ε is 0.25 + 11i along a, −0.20 + 11i along b and −0.92 + 10i along c."]}, "run_times": {"this_property": ["r²SCAN single point with independent-particle optics (12 atoms, 320 k-points, 80-point k-mesh for the optics, 205 bands, k·p interpolation between the k-points): 2.9 min on 4 vCPUs (Intel Xeon)."]}}